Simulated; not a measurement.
{"step": "H2* → 2 H*", "covered_by": "Al*, 16 in the cell, or 14.9 a nm²", "face": "RuAl(100)", "about": "Part of a network of reactions for the thermal atomic layer deposition of RuAl on itself. The slab was cut from the crystal at rev-vdW-DF2's lattice (a = 2.993 Å), and is 8.8 Å thick, with its lowest 57% of atoms held and Al outermost. In rev-vdW-DF2 it had the lowest surface energy of 8 endings of 5 low-index faces that aren't polar, each in its smallest cell, at chemical potentials midway between those of the film's equilibria with its two neighbouring solids. In rev-vdW-DF2's tests of this slab with Cl, CO and an adatom, a finer k-mesh than the energies' moved an energy of adsorption by up to 0.02 eV (0.9%), a wider cell (where the site was the same) by 0.02 eV (0.9%), and more held layers by 0.02 eV (1.2%), where the percentages are of those energies' mean size.", "method": "Plane-wave PAW DFT in our DFT code. rev-vdW-DF2 made the structures and vibrations, from starts that learned potentials proposed, and r²SCAN+rVV10, optB88-vdW and RPBE are single points on those structures. optB88-vdW is close kin to rev-vdW-DF2, so their agreement shows little. RPBE has no dispersion, so it binds large fragments too weakly, to the slab and to each other. A star marks what is adsorbed. Energies are electronic, with no zero-point energy unless they say so. PET-MAD ran with D3 dispersion. The slab is Al48Ru36, with its lowest 48 atoms held, in a cell of 1.07 nm² by 27.5 Å, with a dipole correction. Its k-mesh is 2×2 shifted for structures and 3×3 for energies, which are extrapolated from a Gaussian smearing of 0.2 eV. Each energy had a search for lower electronic states. rev-vdW-DF2's also tested for a magnet, and the other methods have spin only where it found one. In a bond or a structure the slab's atoms are marked (s) and the layer's (l), and z is from the slab's highest atom under the layer alone. Atoms count as bonded within 1.22 times the sum of their covalent radii plus 0.1 Å, and hollows of different stacking aren't told apart. Wavenumbers are with the slab held still, so by the reduced mass the stretch of a bond to one of its atoms is too low, by up to about half where that atom is much the lighter. The layer is held still too, so the stretch of a heavy atom's bond to one of its light atoms can be several times too low. The layer serves as the surface. Its atoms stay near their places in the lowest arrangement found in which all touch the slab, and none of the slab's moves by over about 1.8 Å. Each energy is taken against that layer alone. Whatever the equation names is added to the whole layer. Whether such a layer would form, or last at a process's temperature, isn't tested here. Each reactant and product is at its lowest found, in a cell of its own with the whole layer. But H2* was sought by landing the free molecule, so a lower form may lie behind a barrier. A path may pass through such a form, and the values still count from the given one.", "the_layer_alone_in_rev-vdW-DF2": {"copies_by_their_bonds": {"Al to 4 Al and 1 Ru": 8, "Al to 4 Al": 4, "no bond to the slab": 4}, "contacts_of_bonding_length_between_copies": {"Al–Al": 40}}, "search": "The learned potential PET-MAD began 18 scans and 40 guesses with the bonds half made, and refined the lowest. DFT tried 3 of its lowest paths, and a lower one may exist. Moves between sites are taken to be faster than the step.", "known_errors": ["Against 15 barriers of small molecules on Ru, Rh, Ir and NiAl, derived from measurements (three are those of functionals that match molecular beams, one of them RPBE), the mean absolute error was 0.41 eV (46% of the mean size) in rev-vdW-DF2, 0.50 (55%) in r²SCAN+rVV10, 0.35 (39%) in optB88-vdW and 0.16 (18%) in RPBE. On average rev-vdW-DF2 put the 7 from the gas 0.56 eV (77%) too low, the 5 splittings on the surface 0.29 eV (31%) too low and the 3 recombinations 0.28 eV (22%) too high. In rev-vdW-DF2, 29 differences between them of over 0.2 eV (0.87 on average) were 58% off, and 86% had the right sign. So rev-vdW-DF2 missed our pass mark (0.2 eV and 25%, with differences under 50% off and 85% right in sign). RPBE met it. Trends between faces are barely tested. No measured case had a halogen, a precursor or a large ligand, or was on Mo or a silicide.", "That check is of clean faces. Among spectators only two values were checked, water's binding among O on Ru and CO's barrier to burning among O on Rh (with 0.44 of a layer, against the measured 0.5), and the mean absolute error was 0.18 eV (20% of the mean size) in rev-vdW-DF2, 0.33 (37%) in r²SCAN+rVV10, 0.18 (21%) in optB88-vdW and 0.27 (30%) in RPBE. These are too few for a pass.", "A lower arrangement may exist. A fragment that is no step's reactant has seldom had such a start.", "Of 161 random states and tops on covered faces, a search twice as long from another seed found one lower by over 0.1 eV for 29 (18%), by 1.12 eV at most, and only a higher one for 25. It found one for 1 of the 2 that had none.", "In 14 random cases with no spin in the narrower cells, VASP's r²SCAN+rVV10 gave the saddles' heights over their two ends within 0.008 eV of this program's on average (1.0% of their mean size), and 0.04 eV at worst."], "outcome": "The top is a saddle that was converged on DFT's forces, with a negative curvature along its mode. DFT relaxations from its two sides gave the structures before and after it. Those could stop at 0.05 eV/Å, so either may be a shelf and no true minimum.", "top_above_the_reactants_eV": {"covered": {"rev-vdW-DF2": 0.64, "r²SCAN+rVV10": 0.48, "optB88-vdW": 0.69, "RPBE": 0.78, "range": "0.30 eV, 46% of their mean size (0.21 eV without RPBE)"}, "clean": {"rev-vdW-DF2": 0.86, "r²SCAN+rVV10": 0.84, "optB88-vdW": 0.91, "RPBE": 0.98}}, "top_above_the_free_molecule_eV": {"covered": {"rev-vdW-DF2": 0.58, "r²SCAN+rVV10": 0.42, "optB88-vdW": 0.62, "RPBE": 0.8, "range": "0.38 eV, 63% of their mean size (0.20 eV without RPBE)", "signs": "agree"}, "clean": {"rev-vdW-DF2": 0.81, "r²SCAN+rVV10": 0.8, "optB88-vdW": 0.86, "RPBE": 0.98}}, "top_above_the_products_eV": {"covered": {"rev-vdW-DF2": 0.9, "r²SCAN+rVV10": 1.0, "optB88-vdW": 0.97, "RPBE": 0.88, "range": "0.12 eV, 13% of their mean size (0.10 eV without RPBE)"}, "clean": {"rev-vdW-DF2": 1.19, "r²SCAN+rVV10": 1.0, "optB88-vdW": 1.35, "RPBE": 1.31}}, "reaction_energy_eV": {"covered": {"rev-vdW-DF2": -0.25, "r²SCAN+rVV10": -0.52, "optB88-vdW": -0.28, "RPBE": -0.1, "range": "0.42 eV, 146% of their mean size (0.27 eV without RPBE)", "signs": "agree"}, "clean": {"rev-vdW-DF2": -0.34, "r²SCAN+rVV10": -0.15, "optB88-vdW": -0.44, "RPBE": -0.33}}, "rise_of_the_top_from_the_clean_face_eV": {"rev-vdW-DF2": -0.22, "r²SCAN+rVV10": -0.38, "optB88-vdW": -0.24, "RPBE": -0.19, "range": "0.19 eV, 74% of their mean size (0.16 eV without RPBE)", "signs": "agree"}, "rates": {"about": "By transition-state theory, at kT/h over the highest in free energy of the top and the two sides, with no tunnelling, diffusion or count of equivalent paths. Where two fragments meet, a constant is per site, and is to be multiplied by both coverages. The adsorbate's atoms vibrate harmonically on a rigid slab, with imaginary modes and those under 50 cm⁻¹ raised to that, which understates the entropy of what is loosely bound. They leave out the layer's own vibrations and the entropy of its arrangements.", "°C": [200, 300, 400], "forward": {"rev-vdW-DF2_zero_point_change_to_the_top_eV": -0.06, "rev-vdW-DF2_prefactor_over_the_top_at_300_°C_per_s": "2.2e+10", "log10_rate_constant_per_s": {"rev-vdW-DF2": [4.3, 5.2, 5.9], "r²SCAN+rVV10": [6.0, 6.7, 7.1], "optB88-vdW": [3.8, 4.8, 5.6], "RPBE": [2.8, 4.0, 4.8], "range": [3.2, 2.7, 2.3], "range_without_RPBE": [2.2, 1.9, 1.5]}}, "backward": {"rev-vdW-DF2_zero_point_change_to_the_top_eV": -0.08, "rev-vdW-DF2_prefactor_over_the_top_at_300_°C_per_s": "6.6e+12", "log10_rate_constant_per_s": {"rev-vdW-DF2": [4.1, 5.7, 6.8], "r²SCAN+rVV10": [3.1, 4.8, 6.0], "optB88-vdW": [3.4, 5.0, 6.2], "RPBE": [4.3, 5.8, 6.9], "range": [1.2, 1.0, 0.9], "range_without_RPBE": [1.0, 0.9, 0.8]}}, "from_the_gas": {"about": "Of an ideal gas that is trapped at every collision, and then either leaves or takes this step, on 15 sites a nm².", "collisions_per_site_and_s_at_10_Pa": [57000.0, 52000.0, 48000.0], "log10_chance_per_collision": {"rev-vdW-DF2": [-7.2, -6.2, -5.5], "r²SCAN+rVV10": [-5.4, -4.7, -4.2], "optB88-vdW": [-7.6, -6.5, -5.7], "RPBE": [-9.4, -8.0, -7.0], "range": [4.0, 3.3, 2.8], "range_without_RPBE": [2.2, 1.8, 1.5]}}}, "in_rev-vdW-DF2": {"apart": {"H2*": "no bond to the slab", "H*": "H to 1 Al"}, "along_the_path": {"before": {"eV_against_the_top_on_the_structures_mesh": -0.69, "parting_H1–H2_Å": 0.75, "bonded": "no bond to the slab"}, "top": {"eV_against_the_top_on_the_structures_mesh": 0.0, "parting_H1–H2_Å": 1.22, "bonded": "H to 1 Al (×2)"}, "after": {"eV_against_the_top_on_the_structures_mesh": -0.57, "parting_H1–H2_Å": 3.27, "bonded": "H to 1 Al (×2)"}}, "at_the_top": {"bonds_to_the_slab_Å": {"H1–Al(l)": [1.75], "H2–Al(l)": [1.75]}, "bader_charge_e": -0.89, "bader_charges_e": {"H1": -0.44, "H2": -0.44}, "work_function_eV": {"the_layer_alone": 4.3, "with_it": 4.34}, "wavenumbers_cm-1": "1144i 292 459 648 1012 1370", "structure_Å": "H1 0.00 0.00 3.31; H2 0.67 1.01 3.31; Al(l) -0.54 -0.83 1.88; Al(l) 1.24 1.84 1.88"}}, "doubts": ["Some of these results are doubtful; see the notes after them."], "notes_on_the_results": {"doubts": ["The layer itself may not last. In rev-vdW-DF2 a structure of it in which a copy rose out of contact with the slab lay 0.46 eV lower, and was set aside."]}, "run_times": ["a search for a fragment's layers with the learned potential PET-MAD (108 atoms): 731 s on 16 vCPUs (AMD EPYC).", "anneals by molecular dynamics, and relaxations with a learned potential, and not DFT (100 atoms): 118 s on one shared H100.", "relaxations with a learned potential, and not DFT (100 atoms): 1 s on one shared H100.", "rev-vdW-DF2 relaxation of a slab in our DFT code, 4 runs (100 atoms): 37 to 77 s each on 16 vCPUs (AMD EPYC).", "rev-vdW-DF2 single point on a slab in our DFT code, with a search for lower electronic states, 4 runs (100 to 102 atoms): 85 to 340 s each on 16 vCPUs (AMD EPYC, Intel Xeon).", "a search for a fragment's poses with the learned potential PET-MAD (102 atoms): 266 s on 16 vCPUs (Intel Xeon).", "a search for a step's saddles with the learned potential PET-MAD (102 atoms): 1,241 s on 16 vCPUs (Intel Xeon).", "rev-vdW-DF2 search for a saddle and its ends in our DFT code, with the learned potential PET-MAD choosing the steps (102 atoms): 698 s on 16 vCPUs (AMD EPYC).", "r²SCAN+rVV10 single point on a slab in our DFT code, with a search for lower electronic states, 2 runs (100 to 102 atoms): 182 to 216 s each on 16 vCPUs (AMD EPYC, Intel Xeon).", "optB88-vdW single point on a slab in our DFT code, with a search for lower electronic states, 2 runs (100 to 102 atoms): 37 to 62 s each on 16 vCPUs (AMD EPYC, Intel Xeon).", "RPBE single point on a slab in our DFT code, with a search for lower electronic states, 2 runs (100 to 102 atoms): 28 to 67 s each on 16 vCPUs (AMD EPYC, Intel Xeon).", "rev-vdW-DF2 force constants of an adsorbate by finite differences in our DFT code (102 atoms): 213 s on 16 vCPUs (Intel Xeon)."]}